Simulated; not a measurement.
{"formula": "Ba(NH3)2(BH4)2", "space_group": "Pnc2", "property": "band gap", "method": {"name": "HSE06, without phonons or spin–orbit coupling, but for the values that name the coupling", "program": "dft"}, "structure": {"cell": {"a": 6.652, "b": 6.598, "c": 8.256}, "sites": [["Ba", "2a", 0, 0, 0.0142], ["B", "4c", 0.2265, 0.2538, 0.2597], ["N", "4c", 0.3136, 0.6999, 0.0123], ["H", "4c", 0.1187, 0.1458, 0.6699], ["H", "4c", 0.1164, 0.1536, 0.3486], ["H", "4c", 0.2667, 0.5661, 0.964], ["H", "4c", 0.333, 0.1393, 0.1818], ["H", "4c", 0.3293, 0.1305, 0.8404], ["H", "4c", 0.3646, 0.6649, 0.125], ["H", "4c", 0.4387, 0.7596, 0.449]], "relaxed_in": "r²SCAN+rVV10", "starting_structure": "a measured one from the Crystallography Open Database"}, "values": {"band_gap_eV": 6.96, "gap_type": "direct", "valence_top_at": "Γ", "conduction_bottom_at": "Γ", "least_direct_gap_eV": 6.96, "band_gap_with_spin_orbit_eV": 6.95}, "ground_state": {"method": "r²SCAN+rVV10", "program": "dft", "energy_above_hull_meV_per_atom": 2, "band_gap_eV": 5.84, "magnetic_order": "none"}, "notes_on_the_results": {"notes": ["The gap with spin–orbit coupling is HSE06's, less the 0.01 eV that the coupling takes from the gap in r²SCAN on this structure.", "The remaining notes are on the crystal's structure and ground state.", "Its volume ends 9% smaller than in the measured structure from which it began. The calculation leaves out thermal and zero-point expansion."], "on_the_method": {"known_error": "In our tests on 19 crystals other than halides to which it gave over 6 eV, HSE06 missed the measured gap, mostly an edge of absorption, by 0.65 eV on average, and was usually too narrow."}}, "run_times": {"this_property": ["HSE06 single point with band energies (38 atoms, 3×3×3 k-mesh, bands at 7 k-points): 26 s on 16 vCPUs (AMD EPYC).", "r²SCAN single point (38 atoms, 36 k-points): 16 s on 4 vCPUs (AMD EPYC).", "r²SCAN single point (38 atoms, 96 k-points): 12 s on 16 vCPUs (AMD EPYC).", "r²SCAN single point with band energies (38 atoms, 36 k-points, bands at 66 k-points): 17 s on 16 vCPUs (AMD EPYC).", "r²SCAN single point with band energies (38 atoms, 36 k-points, bands at 5 k-points): 19 s on 4 vCPUs (AMD EPYC).", "r²SCAN+SOC single point with band energies (38 atoms, 36 k-points, with a search for the band edges over many further k-points): 66 s on 16 vCPUs (AMD EPYC).", "Together these used 35 vCPU-minutes.", "Of these, the runs added for a study of the band edges with spin–orbit coupling (methods run: r²SCAN, r²SCAN+SOC) used 28 vCPU-minutes.", "A calculation may also rest on runs that weren't added for it."]}}